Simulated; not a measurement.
{"formula": "KAgBeF5", "space_group": "C2/c", "property": "relaxed structure and formation energy", "method": {"name": "r²SCAN", "program": "dft", "known_error": "On oxides and halides in our tests, it missed measured formation enthalpies by 0.07 eV per atom and volumes by 1% on average. Its competing phases and elements may have used any of our builds. Put on one zero, their energies agreed within 0.13 meV per atom in nine of ten, but about one magnetic run in fifty ended in another state."}, "notes": ["A learned potential took the relaxation's first steps, and DFT finished it. No distortion of lower symmetry was looked for, except any that an order of spins or orbitals brings, so the crystal may be unstable against one.", "The hull is built from a list of measured and predicted phases of these elements, in the same method. Most of those were relaxed by a learned potential and then loosely by DFT, which in a few left the potential's cell as it was.", "In our tests the cohesive energies of 22 transition metals missed by 0.4 eV per atom on average, and a compound carries its elements' errors in proportion.", "A label such as F1 counts that element's sites, in the structure's order.", "The formation energy is relative to bcc K, fcc Ag, hcp Be and F₂ molecules.", "Our list of phases has no other structure of this formula, so none was compared.", "r²SCAN can choose the wrong magnetic order, or give one to a crystal that really has none."], "caution": "Some of these results are doubtful; see the notes after them.", "structure": {"cell": {"a": 6.881, "b": 9.857, "c": 7.521, "beta": 115.95}, "sites": [["K", "4e", 0, 0.3363, 0.25], ["Ag", "4a", 0, 0, 0], ["Be", "4e", 0, 0.6771, 0.25], ["F", "4e", 0, 0.0766, 0.25], ["F", "8f", 0.0961, 0.2387, 0.6368], ["F", "8f", 0.1745, 0.424, 0.9049]], "relaxed_in": "r²SCAN", "before_relaxation": {"source": "a calculated one from the Alexandria database", "space_group": "C2/c", "cell": {"a": 6.993, "b": 9.911, "c": 7.844, "beta": 115.34}, "sites": [["K", "4e", 0, 0.3281, 0.25], ["Ag", "4a", 0, 0, 0], ["Be", "4e", 0, 0.6733, 0.25], ["F", "4e", 0, 0.06, 0.25], ["F", "8f", 0.0952, 0.2433, 0.6384], ["F", "8f", 0.1721, 0.4293, 0.8974]]}}, "values": {"formation_energy_eV_per_atom": -2.585, "energy_above_hull_meV_per_atom": 27, "cohesive_energy_eV_per_atom": 4.07, "band_gap_eV": 1.1, "gap_is_direct": false, "least_direct_gap_eV": 1.19, "density_g_per_cm3": 3.63, "volume_Å3_per_atom": 14.33, "magnetic_order": "antiferromagnetic", "kind_of_order_is_decided_in_this_method": true, "net_moment_μB_per_formula_unit": 0.0, "dimensions_of_bonding": 3, "is_polar": false, "nearest_neighbours_Å": {"Be–F": 1.53, "Ag–F": 2.03, "K–F": 2.56}, "neighbours": {"K": "9 F (7 at 2.56 to 2.85 and 2 at 3.41 Å) and 1 Be at 3.36 Å [4 more F at 3.90 to 3.92 Å]", "Ag": "6 F (2 at 2.03, 2 at 2.17 and 2 at 2.54 Å) [AgF₆ octahedron, uneven bonds, angles 82 to 98°]", "Be": "4 F (2 at 1.53 and 2 at 1.60 Å) [BeF₄ tetrahedron, angles 103 to 114°]", "F1": "2 Ag at 2.03 Å (136° apart) and 1 K at 2.56 Å", "F2": "1 Be at 1.53 Å, 1 Ag at 2.54 Å and 2 K at 2.63 and 2.85 Å", "F3": "1 Be at 1.60 Å, 1 Ag at 2.17 Å and 2 K at 2.68 and 3.41 Å"}, "shortest_distances_of_other_pairs_Å": {"K–Ag": 3.51, "Ag–Be": 3.57, "Ag–Ag": 3.76}, "lowest_mixture_of_other_formulas": [{"formula": "KBeF3", "space_group": "P2_12_12_1", "share_of_atoms": 0.625, "formation_energy_eV_per_atom": -3.383, "structure_is_from": "the Materials Project"}, {"formula": "AgF2", "space_group": "Pbca", "share_of_atoms": 0.375, "formation_energy_eV_per_atom": -1.328, "structure_is_from": "the Materials Project"}], "energy_above_that_mixture_meV_per_atom": 27}, "notes_on_the_results": {"notes": ["Through its 6 F, Ag shares corners with 2 Ag (Ag–F–Ag 136°) and 4 Be. Through its 4 F, Be shares corners with 4 Ag. That count leaves out K.", "The band gap is indirect, from the zone-boundary point k = (0.5, 0.5, 0) to the zone-boundary point k = (0.5, 0.5, −0.5). The least direct gap lies at a point near k = (0.38, 0.48, −0.61). Here k is in the reciprocal axes of the conventional cell.", "Without a U, the gap in r²SCAN of a compound with moments on an open d shell can be several times too narrow."]}, "run_times": {"relaxation_and_ground_state": ["The learned potential PET-MAD, first guess at the structure, which DFT may not use (16 atoms): 11 s on 4 vCPUs (AMD EPYC).", "r²SCAN single point, 4 runs (16 atoms): from 9 s (45 k-points, spin-polarised) to 36 s (144 k-points, light settings) on 4 vCPUs, summing to 88 s.", "r²SCAN single point, 18 runs (spin-polarised): from 8 s (16 atoms, 180 k-points) to 49 s (16 atoms, 420 k-points) on 16 vCPUs, summing to 7.5 min.", "r²SCAN relaxation, 6 runs (spin-polarised, 7 steps): from 14 s (16 atoms, 84 k-points) to 62 s (32 atoms, 42 k-points) on 16 vCPUs (Intel Xeon), summing to 3.7 min.", "r²SCAN single point with band energies, 3 runs (16 atoms, 180 k-points, spin-polarised): from 20 s (bands at 204 k-points) to 39 s (bands at 145 k-points) on 16 vCPUs, summing to 89 s.", "Together these used 3.5 vCPU-hours."]}}